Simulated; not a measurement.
{"formula": "LiGe2MoO6", "space_group": "C2/c", "property": "magnetic ground state among collinear orders", "method": {"name": "r²SCAN+U (U = 2.7 eV on Mo)", "program": "dft", "known_error": "On oxides and halides with a U in our tests, it told rightly whether a magnet has a net moment or is an antiferromagnet in 158 of 184, missed measured ordered moments by 0.3 μB on average, and gave an order to 10 of 11 that really have none. Its competing phases and elements may have used any of our builds. Put on one zero, their energies agreed within 0.13 meV per atom in nine of ten, but about one magnetic run in fifty ended in another state."}, "notes": ["The moments are spins alone, and a site's is that within a sphere whose radius is about 0.4 of its atom's shortest bond. That holds only a third to three quarters of a 4d or 5d ion's spin.", "The gap in r²SCAN+U may be too narrow, but a U on Mo or W can also open a gap in a crystal that is really a metal."], "caution": "Some of these results are doubtful; see the notes after them.", "values": {"magnetic_order": "antiferromagnetic", "kind_of_order_is_decided_in_this_method": true, "net_moment_μB_per_formula_unit": 0.0, "site_moments_μB": {"Mo": [1.7, -1.7]}, "list_of_orders": [{"order": "the ground state's order (spins opposed in all of the Mo–Mo pairs at 3.13 Å and all at 5.80 Å)", "energy_meV_per_magnetic_atom": -131}, {"order": "spins opposed in all of the Mo–Mo pairs at 3.13 Å and half at 5.80 Å", "energy_meV_per_magnetic_atom": -130}, {"order": "spins opposed in all of the Mo–Mo pairs at 3.13 Å and none at 5.80 Å", "energy_meV_per_magnetic_atom": -128}, {"order": "spins opposed in half of the Mo–Mo pairs at 3.13 Å and none at 5.80 Å", "energy_meV_per_magnetic_atom": -64}, {"order": "parallel spins", "energy_meV_per_magnetic_atom": 0}]}, "structure": {"cell": {"a": 9.918, "b": 9.057, "c": 5.295, "beta": 103.58}, "sites": [["Li", "4e", 0, 0.2662, 0.25], ["Ge", "8f", 0.1968, 0.4076, 0.7687], ["Mo", "4e", 0, 0.9077, 0.25], ["O", "8f", 0.1196, 0.0893, 0.1423], ["O", "8f", 0.1191, 0.2512, 0.619], ["O", "8f", 0.1427, 0.4393, 1.0604]], "relaxed_in": "r²SCAN+U (U = 2.7 eV on Mo)", "starting_structure": "a calculated one from the Alexandria database"}, "ground_state": {"method": "r²SCAN+U", "program": "dft", "energy_above_hull_meV_per_atom": 0}, "notes_on_the_results": {"notes": ["By their coarse meshes of k-points, the list's energies can be several meV off.", "Spins are opposed in all of the Mo–Mo pairs at 3.13 Å. The spins form alternating (001) layers, 2.6 Å apart.", "This is the lowest state found from 23 collinear starts. The list's distances and energies, per Mo, are from rougher runs with fewer k-points, on one structure close to the final one. With the two compared states relaxed and with the full k-points, this state lies 45 meV per Mo below parallel spins. The list leaves out further states, from −3.4 up.", "A U works against bonds between atoms of Mo or W, and favours moments in their place. In our tests the U stretched the Mo–Mo pairs of four halides 0.6 to 0.7 Å beyond their measured lengths, which r²SCAN alone missed by 0.2 to 0.3. It stretched two other crystals' by 0.2, and left several as they were. In this crystal, atoms of Mo or W have moments, and their polyhedra share edges or faces. Not all such neighbours really bond. But if these do, their moments, their couplings and the gap may be false, and a form with shorter bonds may be more stable. An oxide may also seem much more stable than it is: of 36 with such moments, the U lowered the energy above the hull in 28, and by over 100 meV per atom in 11."]}}